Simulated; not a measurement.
{"formula": "Co8In", "space_group": "I4/mmm", "property": "optical response and colour of a metal", "method": {"name": "r²SCAN", "program": "dft", "known_error": "In our tests on 21 metals, its reflectance near 633 nm missed the measured one by 4 percentage points in the median, but by 19 to 28 in copper, TiN and AuAl₂, and in an earlier test by 38 in VN."}, "notes": ["The spectrum is that of independent particles, without local fields or spin–orbit coupling. The free electrons' damping isn't calculated, but taken as 0.1 eV. The transitions between bands are smeared by 0.1 eV, and their lifetimes, which would smooth peaks and dips, are left out.", "A reflectance is a flat surface's at normal incidence, and the colour is that of its mirror reflection in daylight. They and ε are means over polarisations. The film is free-standing and has that mean ε, and the sunlight is AM1.5G. The sphere is far smaller than the wavelength, and a value for a range is a mean over photon energy. The dip is the lowest clear local minimum from 390 to 750 nm, and its place is only rough.", "These are the figures of the magnetic order that is given, and can change much with that order. The plasma energy and colour can be far off if the moments are false.", "The lowest plasmon is taken as the first energy at which ε₁ rises through zero with an ε₂ under 2, or under 5 if that zero is sharp. The strongest peak of energy loss can lie far higher. Over 8 eV ε₁ often grazes zero, so the plasmon can be many eV wide, and another zero could have counted. Its energy hasn't been tested against measurement.", "The remaining notes are on the crystal's structure and ground state.", "r²SCAN puts the magnetic metals Cr, Fe and Co too low in energy beside many of their compounds, so one that has been made can seem unstable, most of all where that element is among its competing phases.", "r²SCAN can give a metal moments that are too large, or that the real one lacks, and can choose the wrong order."], "values": {"unscreened_plasma_energy_of_free_electrons_eV": 5.62, "least_unscreened_plasma_energy_over_polarisations_eV": 5.29, "polarisation_of_plasmon_and_onset": "along c", "lowest_plasmon_eV": 12.75, "interband_onset_eV": null, "reflectance_percent": {"450 nm": 55, "550 nm": 68, "633 nm": 68, "650 nm": 68}, "permittivity_at_633_nm": {"ε1": -13, "ε2": 25}, "dip_in_reflectance": {"wavelength_nm": 430, "reflectance_percent": 53}, "interband_ε2": {"0.5 eV": 90, "0.75 eV": 47, "1 eV": 39, "1.25 eV": 32, "1.5 eV": 28, "2 eV": 23, "3 eV": 13, "5 eV": 4.9}, "plasmonic_quality_−ε1/ε2_at_633_nm": 0.54, "colour_CIELAB": {"L*": 86, "a*": -3, "b*": 10, "C*": 10}, "sunlight_absorbed_by_an_opaque_piece_percent": 30, "daylight_through_a_10_nm_film_percent": 21, "width_of_hyperbolic_range_eV": 0.0, "absorption_of_a_small_sphere_in_water_um2_per_um3": {"400 to 700 nm": 16, "700 to 1350 nm": 3.9}, "mean_interband_ε2_from_800_to_2500_nm": 43}, "structure": {"cell": {"a": 7.682, "c": 3.601}, "sites": [["Co", "8h", 0.3201, 0.3201, 0], ["Co", "8i", 0.3447, 0, 0], ["In", "2a", 0, 0, 0]], "relaxed_in": "r²SCAN", "starting_structure": "a calculated one from the Alexandria database"}, "ground_state": {"method": "r²SCAN", "program": "dft", "energy_above_hull_meV_per_atom": 99, "magnetic_order": "ferromagnetic"}, "notes_on_the_results": {"notes": ["The free electrons' plasma energy is 5.62 eV (5.3 across c and 6.2 along c). The plasmon is given for light polarised along c, where the crystal conducts best. That polarisation's ε₁ first rises through zero at 5.86 eV, but with an ε₂ of 5.2 that is too damped to count as a plasmon. The lowest zero that is sharp, or has little loss, is the plasmon at 12.75 eV.", "Up to 8 eV, the mean ε₂ of the transitions between bands has a local peak of 6.5 at 6.7 eV. For light polarised along c, the ε₂ of the transitions between bands is already over 1 at 0.3 eV, the lowest energy that is looked at, so no onset is given. A clear window, in which it stays under 1 just above the plasmon, is looked for only where the plasmon lies under 5 eV.", "Between 0.5 and 5 eV, a small sphere of it in water absorbs with its most prominent peak at 4.81 eV, where its cross-section for each volume is 97 μm² per μm³ and ε is −2.4 + 5.0i for the polarisation that absorbs most. The sphere's plasmon needs ε₁ near −3.5 and a small ε₂.", "From 6.11 eV to 6.25 eV, ε₁ is negative for one polarisation and positive for another, and that is the widest of several such stretches. But to count as hyperbolic it has to be larger in size than ε₂ in both, and no such range is 0.05 eV wide. Within that stretch it comes nearest at 6.14 eV, where ε is 0.18 + 5.6i across c and −0.22 + 6.4i along c."]}, "run_times": {"this_property": ["r²SCAN single point with independent-particle optics (9 atoms, 1,029 k-points, 158 bands, k·p interpolation between the k-points, spin-polarised): 1.7 min on 16 vCPUs (Intel Xeon)."]}}